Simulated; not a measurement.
{"formula": "Y3WO7", "space_group": "C222_1", "property": "band gap", "method": {"name": "HSE06, without phonons or spin–orbit coupling", "program": "dft", "known_error": "In our one test on a magnet of a 4d or 5d metal HSE06's gap was about 2 eV wider than the measured one, and in 44 magnetic insulators of 3d metals it missed by 0.7 eV on average."}, "notes": ["Those differ slightly, which adds to the error of any difference between the runs, and can by itself fail a check.", "The least direct gap is taken within one spin.", "HSE06's band edges were sought on its k-mesh, at points where the ground state's bands lie at or near their edges, and where its own levels pointed to a narrower gap. So a place that symmetry doesn't fix is usually taken from those bands, and is only rough.", "Spin–orbit coupling, which is left out, may change this gap.", "An atomic sphere holds only a third to three quarters of a 4d or 5d ion's spin.", "Coordinates of k are in the reciprocal axes of the conventional cell.", "The remaining notes are on the crystal's structure and ground state.", "The gap in r²SCAN+U may be too narrow, but a U on Mo or W can also open a gap in a crystal that is really a metal.", "The magnetic orders were compared without spin–orbit coupling, which is strong on W, and can change which is lowest.", "r²SCAN+U can choose the wrong magnetic order, or give one to a crystal that really has none.", "A U can give moments to a compound with one d electron that really has none, as it does the metal SrVO₃, and VO₂, whose ions really pair."], "caution": "Some of these results are doubtful; see the notes after them.", "structure": {"cell": {"a": 7.409, "b": 10.46, "c": 7.416}, "sites": [["Y", "4a", 0.0027, 0, 0], ["Y", "8c", 0.2332, 0.2659, 0.7504], ["W", "4a", 0.5001, 0, 0], ["O", "4b", 0, 0.1312, 0.25], ["O", "4b", 0, 0.5736, 0.25], ["O", "4b", 0, 0.864, 0.25], ["O", "8c", 0.1972, 0.3771, 0.029], ["O", "8c", 0.1988, 0.3775, 0.4718]], "relaxed_in": "r²SCAN+U (U = 3 eV on W)", "starting_structure": "a calculated one from the Alexandria database"}, "values": {"band_gap_eV": 1.34, "gap_type": "indirect", "valence_top_at": "near k = (0, 0, 0.33)", "conduction_bottom_at": "Γ", "least_direct_gap_eV": 1.38, "least_direct_gap_at": "Γ", "band_gap_with_spin_orbit_eV": null, "sizes_of_the_largest_moments_within_atomic_spheres_μB": {"W": 0.43}}, "ground_state": {"method": "r²SCAN+U", "program": "dft", "energy_above_hull_meV_per_atom": 15, "band_gap_eV": 1.49, "band_gap_with_spin_orbit_eV": 1.48, "magnetic_order": "ferromagnetic", "kind_of_order_is_decided_in_this_method": false}, "notes_on_the_results": {"notes": ["At their nearest, the two edges' k-points lie 0.28 Å⁻¹ apart.", "Both edges belong to the majority spin.", "HSE06 can hold up moments and open a false gap in a compound of a 4d or 5d metal that is really a metal, as many ruthenates and molybdates are.", "HSE06 with spin–orbit coupling isn't set up here for magnets. The change that the coupling makes in r²SCAN+U would leave a gap of 1.34 eV, but what it does to this partly filled shell there needn't hold in HSE06.", "The remaining notes are on the crystal's structure and ground state.", "The crystal's structure is within 0.1 Å of space group Cmcm.", "The lowest calculated mixture of competing phases rests on the fitted energy of W, with which that metal's compounds are usually off by 0.1 eV for each of its atoms, and seldom by over 0.3. Alloys and other metal-rich compounds of W are left out in r²SCAN+U, and one of them might lower the mixture.", "The magnetic order is undecided, since the lowest states are too close to rank with confidence.", "The gap depends on the order: in r²SCAN+U and on the same k-points, another state, with opposed spins and no net moment, has a gap that is 0.16 eV wider."]}, "run_times": {"this_property": ["HSE06 single point with band energies (22 atoms, 36 k-points, bands at 1 k-point, spin-polarised): 85 s on 16 vCPUs (AMD EPYC).", "PBEsol+U single point, 2 runs (22 atoms, 8 k-points, spin-polarised): 13 s each on 4 vCPUs (AMD EPYC).", "PBEsol+U search for the lowest filling of the orbitals (22 atoms, 8 k-points, spin-polarised, light settings): 99 s on 4 vCPUs (AMD EPYC).", "HSE06 single point with band energies (22 atoms, 36 k-points, bands at 1 k-point, spin-polarised): 2.4 min on 16 vCPUs (AMD EPYC).", "Together these used 69 vCPU-minutes."]}}